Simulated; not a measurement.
{"formula": "CuCoRhF6", "space_group": "Pc", "property": "magnetic ground state among collinear orders", "method": {"name": "r²SCAN+U (U = 2.3 eV on Co)", "program": "dft", "known_error": "On oxides and halides with a U in our tests, it told rightly whether a magnet has a net moment or is an antiferromagnet in 158 of 184, missed measured ordered moments by 0.3 μB on average, and gave an order to 10 of 11 that really have none. Its competing phases and elements may have used one too. Put on one zero, their energies agreed within 0.13 meV per atom in nine of ten, but about one magnetic run in fifty ended in another state."}, "notes": ["The moments are spins alone, and a site's is that within a sphere whose radius is about 0.4 of its atom's shortest bond. That holds only a third to three quarters of a 4d or 5d ion's spin.", "A label such as Cu2 counts that element's sites, in the structure's order.", "The polarisation is averaged over about 0.1 eV, and is negative since it favours the spin of the negative moments."], "caution": "Some of these results are doubtful; see the notes after them.", "structure": {"cell": {"a": 4.699, "b": 9.38, "c": 10.721, "beta": 113.47}, "sites": [["Cu", "2a", 0, 0.1264, 0], ["Cu", "2a", 0.0155, 0.3652, 0.5064], ["Co", "2a", 0.3258, 0.126, 0.3307], ["Co", "2a", 0.3427, 0.3747, 0.8404], ["Rh", "2a", 0.6671, 0.1214, 0.6666], ["Rh", "2a", 0.6777, 0.3812, 0.1707], ["F", "2a", 0.0231, 0.2837, 0.3288], ["F", "2a", 0.0513, 0.2321, 0.8527], ["F", "2a", 0.2682, 0.0259, 0.486], ["F", "2a", 0.3331, 0.4803, 0.0132], ["F", "2a", 0.3727, 0.2732, 0.6789], ["F", "2a", 0.3783, 0.2322, 0.1743], ["F", "2a", 0.6239, 0.0226, 0.8281], ["F", "2a", 0.6386, 0.478, 0.3302], ["F", "2a", 0.6833, 0.2212, 0.4976], ["F", "2a", 0.7125, 0.2827, 0.0095], ["F", "2a", 0.971, 0.0352, 0.1626], ["F", "2a", 0.9832, 0.469, 0.6724]], "relaxed_in": "r²SCAN+U (U = 2.3 eV on Co)", "starting_structure": "a calculated one from the Alexandria database"}, "values": {"magnetic_order": "ferrimagnetic", "kind_of_order_is_decided_in_this_method": false, "net_moment_μB_per_formula_unit": 0.0, "site_moments_μB": {"Cu2": 0.35, "Cu1": 0.56, "Co2": -2.6, "Co1": 2.62, "Rh2": -0.13, "Rh1": -0.65, "F9": 0.04, "F11": 0.05, "F1": 0.03, "F2": -0.04}, "spin_polarisation_at_fermi_level_percent": -100, "whole_band_gap_of_the_insulating_spin_eV": 1.46, "list_of_orders": [{"order": "parallel spins on Co with Rh opposed (0.3 μB on Cu and 0.3 μB on Rh)", "energy_meV_per_magnetic_atom": 0}, {"order": "spins opposed in none of the Co–Co pairs at 4.70 Å and half at 5.90 Å (0.3 μB on Cu and 0.3 μB on Rh)", "energy_meV_per_magnetic_atom": 3.0}, {"order": "spins opposed in all of the Co–Co pairs at 4.70 Å and half at 5.90 Å (0.3 μB on Cu and 0.2 μB on Rh)", "energy_meV_per_magnetic_atom": 4.7}, {"order": "spins opposed in none of the Co–Co pairs at 4.70 Å and all at 5.90 Å (0.3 μB on Cu and 0.3 μB on Rh)", "energy_meV_per_magnetic_atom": 5.8}, {"order": "the ground state's order (spins opposed in half of the Co–Co pairs at 4.70 Å and half at 5.90 Å)", "energy_meV_per_magnetic_atom": 13.8}]}, "ground_state": {"method": "r²SCAN+U", "program": "dft", "energy_above_hull_meV_per_atom": 92}, "notes_on_the_results": {"notes": ["By their coarse meshes of k-points, the list's energies can be several meV off.", "The crystal's relaxation began in space group P4_2nm with 18 atoms in the primitive cell, and didn't keep that symmetry.", "The magnetic order is undecided, since the lowest states are too close to rank with confidence. One of them has a net moment of 3.0 μB per formula unit, and the values are for another. Spins are parallel out to 3.25 Å, and opposed in all of the Cu1–Rh1 pairs at 3.28 Å and in all of the Co1–Rh1 pairs at 3.31 Å. That leaves out the Cu atoms with smaller moments.", "This is the lowest state found from nine collinear starts. The list's distances and energies, per magnetic atom, are from rougher runs with fewer k-points, on the structure to which parallel spins first relaxed. With the two compared states relaxed and with the full k-points, this state lies 0.2 meV per magnetic atom below the state whose large Co spins are parallel. The list leaves out further states, from +6.1 up. The atoms that count as magnetic here are half of the Cu, all of the Co and half of the Rh.", "This order ends lower than in the list, after a relaxation that strains the crystal by up to 2.6% and shifts atoms by up to 0.22 Å.", "Parallel spins gain 8.5 meV per magnetic atom by a distortion that changes the crystal's symmetry, to which an opposed order led, and the comparison allows for that.", "The electrons with a U may settle in several states, and this is the lowest that a search found in this cell.", "It is a half-metal, with its gap in the spin of the positive moments.", "The crystal comes out as a metal with its U, which suits insulators: a U favours moments, and an order of charges or orbitals that would open a gap can be missed.", "The ground state leaves out spin–orbit coupling, which is strong on Rh, and can change or remove the moments, and with them the order and any gap."]}}